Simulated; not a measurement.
{"formula": "C10H21ClCuN3Si", "space_group": "P-1", "property": "spin–orbit splittings at the band edges", "method": {"name": "r²SCAN with spin–orbit coupling", "program": "dft", "known_error": "In our tests on 11 semiconductors with no atom heavier than tellurium, r²SCAN's split-off energies were typically 5% under the measured ones (in Carrier and Wei, arXiv:cond-mat/0403409), while its gaps are usually too narrow, and its spin splittings have had only one test against measurement (Sakano et al., arXiv:1205.3005)."}, "notes": ["The bands, and so the gap, were made self-consistent with spin–orbit coupling, with no atom moved.", "The crystal has an inversion, which with time reversal keeps every level twofold, so no band's spins are split.", "Coordinates of k are in the reciprocal axes of the conventional cell.", "The remaining notes are on the crystal's structure and ground state.", "r²SCAN binds monovalent Cu in halides too weakly against divalent Cu and the metal, by 0.3 to 0.5 eV for each Cu atom in our tests against measurement. So it makes the real CuCl, CuBr and CuI unstable, and halides with less Cu too stable.", "r²SCAN+rVV10 puts Cu's and Ag's filled d levels too high, so such a compound's gap is typically 0.6 to 1.1 eV too narrow, and can close."], "values": {"r²SCAN_gap_without_the_coupling_eV": 3.79, "r²SCAN_gap_with_the_coupling_eV": 3.77, "valence_top_at": "zone-boundary point k = (0.5, −0.5, 0.5)", "conduction_bottom_at": "zone-boundary point k = (0.5, 0, 0)", "valence_spin_splitting_meV": 0, "valence_spin_splitting_coefficient_α_eV_Å": 0, "conduction_spin_splitting_meV": 0, "conduction_spin_splitting_coefficient_α_eV_Å": 0}, "structure": {"cell": {"a": 7.592, "b": 9.474, "c": 10.372, "alpha": 110.89, "beta": 96.8, "gamma": 106.54}, "sites": [["N", "2i", 0.0431, 0.3077, 0.1387], ["N", "2i", 0.1601, 0.543, 0.8423], ["N", "2i", 0.1587, 0.5852, 0.278], ["H", "2i", 0.0291, 0.1908, 0.4009], ["H", "2i", 0.0233, 0.8934, 0.0502], ["H", "2i", 0.1015, 0.4032, 0.4924], ["H", "2i", 0.138, 0.9406, 0.3327], ["H", "2i", 0.1521, 0.9251, 0.925], ["H", "2i", 0.182, 0.2895, 0.5739], ["H", "2i", 0.1884, 0.1954, 0.2295], ["H", "2i", 0.2084, 0.7466, 0.1117], ["H", "2i", 0.2668, 0.2356, 0.0883], ["H", "2i", 0.2708, 0.0383, 0.5125], ["H", "2i", 0.2853, 0.655, 0.6128], ["H", "2i", 0.3495, 0.5585, 0.1472], ["H", "2i", 0.3756, 0.9507, 0.3755], ["H", "2i", 0.3697, 0.7552, 0.8575], ["H", "2i", 0.3617, 0.8673, 0.6774], ["H", "2i", 0.3743, 0.9186, 0.1081], ["H", "2i", 0.3671, 0.4643, 0.3997], ["H", "2i", 0.4354, 0.6677, 0.9707], ["H", "2i", 0.4542, 0.6954, 0.3251], ["H", "2i", 0.48, 0.7612, 0.5644], ["H", "2i", 0.5134, 0.4352, 0.2798], ["Cu", "2i", 0.1967, 0.3525, 0.8246], ["Si", "2i", 0.1641, 0.7458, 0.4358], ["C", "2i", 0.0089, 0.4474, 0.1909], ["C", "2i", 0.0612, 0.2898, 0.5057], ["C", "2i", 0.0977, 0.8404, 0.9728], ["C", "2i", 0.2203, 0.2863, 0.1851], ["C", "2i", 0.2442, 0.9366, 0.4108], ["C", "2i", 0.257, 0.8059, 0.0425], ["C", "2i", 0.3187, 0.6951, 0.926], ["C", "2i", 0.3448, 0.5788, 0.2576], ["C", "2i", 0.3411, 0.7568, 0.5846], ["C", "2i", 0.3745, 0.4424, 0.2901], ["Cl", "2i", 0.2514, 0.1419, 0.8016]], "relaxed_in": "r²SCAN+rVV10", "starting_structure": "a measured one from the Crystallography Open Database"}, "ground_state": {"method": "r²SCAN+rVV10", "program": "dft", "energy_above_hull_meV_per_atom": 157, "magnetic_order": "none"}, "notes_on_the_results": {"notes": ["Without the coupling, neither edge is a threefold level that lies clear of the other bands, so no split-off energy is given.", "The remaining notes are on the crystal's structure and ground state.", "Its volume ends 7% smaller than in the measured structure from which it began. The calculation leaves out thermal and zero-point expansion."]}, "run_times": {"this_property": ["r²SCAN single point, 2 runs (74 atoms): 10 s (18 k-points) and 64 s (60 k-points) on 16 vCPUs.", "r²SCAN single point with band energies, 3 runs (74 atoms, 18 k-points): from 14 s (bands at 45 k-points) to 77 s (bands at 78 k-points) on 16 vCPUs, summing to 2.0 min.", "r²SCAN+SOC single point with band energies (74 atoms, 18 k-points, with a search for the band edges over many further k-points): 28 s on 16 vCPUs (Intel Xeon).", "Together these used 59 vCPU-minutes."]}}